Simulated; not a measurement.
{"material": "amorphous Si₆₈Y₂₄Sr₈ oxide", "family": "silicate glasses and oxynitrides", "design": {"base": "Si", "second": "Y", "second_percent": 24, "third": "Sr", "third_percent": 8, "fourth": null, "fourth_percent": 0, "nitrogen": 0}, "nominal_atomic_percent": {"O": 64.29, "Si": 24.29, "Sr": 2.86, "Y": 8.57}, "method": "The learned potential PET-MAD-S 1.6 cooled 6 melts of about 98 atoms (starting temperature 3900 to 4500 K) at 85 to 99 K/ps, with its pressure corrected to DFT's, to 45% of their starting temperature, and then to 300 K in a few ps. r²SCAN+rVV10 then relaxed each glass's atoms and volume at 0 K. Springs kept the hot anions from pairing. So fast a quench leaves more disorder than a real glass has, and the composition may really crystallise or unmix. VASP then calculated the cells in r²SCAN+rVV10 at one k-point, without spin. A cell counts as relaxed if no force is over 0.15 eV/Å. A learned potential proposes how the ions follow a strain or a field, and directions in which it slides are pinned. That can leave one cell's modulus a fifth too high. The moduli are Voigt's averages, an upper bound. Neighbours are counted within 1.32 times the cation's usual distance to its three nearest anions, and their means are over the cations. The mean bond length averages each kind of bond's median. The formation energy is from the elements' crystals and molecules, whose runs had their own cutoff and k-meshes, with no correction. The electrons' responses are plain r²SCAN's. The spectrum is of independent electrons on a finer mesh, with the empty bands raised by HSE06's shift. Tauc's line is fitted where α is 30,000 to 200,000 per cm, and no gap is given where it ends well below the cells' lowest transitions. The index is at 633 nm, from ε∞ in a finite field, with that spectrum's dispersion.", "check_against_measurements": {"summary": "Against measurements on dense films and bulk glasses of oxides and oxynitrides, this method's mean error, and its root-mean-square error in a change, were: density 1% low and 5% (45 cases); Young's modulus 18% low and 21% (29 cases); index 1% high and 3% (34 cases); dielectric constant κ 3% low and 37% (76 cases); Tauc gap 13% low and 23% (31 cases, and 1 with no value). Over amorphous materials of all sorts, they were 1% high and 2% for 50 bond lengths, and 1% high and 13% for 53 coordination numbers. No formation energy or thermal conductivity was compared.", "properties": {"density": {"bar": "met", "least_change_taken_as_resolved": "12%"}, "Young's modulus": {"bar": "missed, with an error in a change of 21% (23% among films), against a bar of 11% and 64% for predicting no change", "least_change_taken_as_resolved": "26%"}, "refractive index": {"bar": "missed, with an error in a change of 4.1% among films, against a bar of 3.5% and 19% for predicting no change", "least_change_taken_as_resolved": "7%"}, "dielectric constant κ": {"bar": "missed, with an error in a change of 37% (45% among films), against a bar of 15% and 90% for predicting no change", "least_change_taken_as_resolved": "45%"}, "Tauc gap": {"bar": "missed, with an error in a change of 23%, against a bar of 9% and 39% for predicting no change", "least_change_taken_as_resolved": "26%"}, "mean bond length": {"bar": "missed, with an error in a change of 2.7% among films, against a bar of 2% and 22% for predicting no change", "least_change_taken_as_resolved": "4%"}, "mean coordination number": {"bar": "missed, with an error in a change of 13% (15% among films), against a bar of 10% and 69% for predicting no change", "least_change_taken_as_resolved": "17%"}}}, "density_g_per_cm3": {"mean": 3.246, "standard_error": 0.045, "cells": 6}, "youngs_modulus_gpa": {"mean": 73.087, "standard_error": 4.393, "cells": 6}, "refractive_index": {"mean": 1.633, "standard_error": 0.009, "cells": 4}, "static_dielectric_constant": {"mean": 7.707, "standard_error": 0.327, "cells": 4}, "tauc_gap_ev": {"mean": 6.564, "standard_error": 0.106, "cells": 4}, "mean_coordination": {"mean": 4.739, "standard_error": 0.054, "cells": 6}, "mean_bond_length_angstrom": {"mean": 1.946, "standard_error": 0.01, "cells": 6}, "formation_energy_ev_per_atom": {"mean": -3.217, "standard_error": 0.007, "cells": 6}, "reuss_lower_bound_on_youngs_modulus_gpa": 63.37, "neighbours": {"O": {"Si": {"number": 1.518, "median_distance_angstrom": 1.627}, "Sr": {"number": 0.318, "median_distance_angstrom": 2.628}, "Y": {"number": 0.795, "median_distance_angstrom": 2.284}}, "Si": {"O": {"number": 4.007, "median_distance_angstrom": 1.627}}, "Sr": {"O": {"number": 7.118, "median_distance_angstrom": 2.628}}, "Y": {"O": {"number": 6.04, "median_distance_angstrom": 2.284}}}, "spectrum": {"note": "Near and below the gap it includes the defect states that so fast a quench leaves.", "photon_energy_ev": [5.6, 6.1, 6.6, 7.1, 7.6, 8.1, 8.6, 9.1, 9.6], "epsilon_2": [0.0, 0.008, 0.042, 0.139, 0.365, 0.789, 1.354, 1.843, 2.183]}, "notes_on_the_results": {"remarks": ["HSE06's highest filled and lowest empty levels at Γ, which may be a defect's, lie 5.80, 6.18, 5.61, 6.13 eV apart in the cells. It puts the six levels on each side of the gap 1.18 eV further apart, on average, than r²SCAN does.", "Tauc's line is fitted to the cells' mean r²SCAN spectrum of independent electrons, raised by that much, where α is 30,000 to 200,000 cm⁻¹. α first reaches 10,000 cm⁻¹ at 6.75 eV and 100,000 cm⁻¹ at 7.85 eV.", "The cells' own indices are 1.628, 1.611, 1.656, 1.637, and those cells' mean density is 3.251 g/cm³."]}, "run_times": ["melt and quench on the learned potential PET-MAD-S 1.6 (with VASP's single points, to correct its pressure), 6 runs (98 to 101 atoms): 3,985 to 6,358 s each on 4 vCPUs (AMD EPYC, Intel Xeon).", "r²SCAN+rVV10 relaxation in VASP, 6 runs (98 to 101 atoms): 457 to 1,000 s each on 16 vCPUs (AMD EPYC).", "r²SCAN response to a field in VASP, 4 runs (98 to 101 atoms): 1,630 to 2,625 s each on 16 vCPUs (AMD EPYC).", "r²SCAN+rVV10 force constants in VASP, 4 runs (98 to 101 atoms): 427 to 817 s each on 16 vCPUs (AMD EPYC, Intel Xeon).", "r²SCAN+rVV10 elastic constants in VASP, 6 runs (98 to 101 atoms): 769 to 1,389 s each on 16 vCPUs (AMD EPYC, Intel Xeon).", "HSE06 levels in VASP, 4 runs (98 to 101 atoms): 196 to 261 s each on 16 vCPUs (AMD EPYC, Intel Xeon).", "r²SCAN optical spectrum in VASP, 4 runs (98 to 101 atoms): 374 to 910 s each on 16 vCPUs (AMD EPYC, Intel Xeon)."]}